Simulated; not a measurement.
{"formula": "TiRhSi2", "space_group": "Pnma", "property": "electric field gradients and quadrupole couplings", "method": {"name": "r²SCAN", "program": "dft", "known_error": "In our tests on 74 crystals, 83 quadrupole couplings of various elements lay typically 10% from the measured ones, and within 25% four times in five, though small ones can be far off."}, "notes": ["The gradients are for atoms at rest. Vzz is the tensor's principal value of largest size. A coupling is the size of eQVzz/h, for the isotope's tabulated quadrupole moment Q (Stone, IAEA, INDC(NDS)-0833, 2021). A site's number counts its element's sites in the structure's order."], "caution": "Some of these results are doubtful; see the notes after them.", "values": {"sites": {"Ti": {"Vzz_1e21_V_per_m2": 0.47, "asymmetry": 0.83, "Vzz_axis": "along b", "isotope": "49Ti", "quadrupole_coupling_size_MHz": 2.81, "highest_NQR_line_MHz": 0.558}, "Rh": {"Vzz_1e21_V_per_m2": 0.57, "asymmetry": 0.09}, "Si1": {"Vzz_1e21_V_per_m2": 1.98, "asymmetry": 0.14}, "Si2": {"Vzz_1e21_V_per_m2": -0.96, "asymmetry": 0.57}}}, "structure": {"cell": {"a": 6.216, "b": 3.902, "c": 9.253}, "sites": [["Ti", "4c", 0.2498, 0.25, 0.1882], ["Rh", "4c", 0.0833, 0.25, 0.9028], ["Si", "4c", 0.2263, 0.25, 0.4782], ["Si", "4c", 0.4549, 0.25, 0.8372]], "relaxed_in": "r²SCAN", "starting_structure": "a calculated one from the Alexandria database"}, "ground_state": {"method": "r²SCAN", "program": "dft", "energy_above_hull_meV_per_atom": 62, "magnetic_order": "none"}, "notes_on_the_results": {"notes": ["At Rh, Si1 and Si2, a coarser mesh of k-points may change the gradient by up to a quarter, or by 0.04 × 10²¹ V/m² where it is small.", "Where the asymmetry is near 1, Vzz's sign and axis say little."]}, "run_times": {"this_property": ["r²SCAN single point with electric field gradients, 2 runs (16 atoms): 10 s (840 k-points) and 14 s (384 k-points) on 16 vCPUs (AMD EPYC)."]}}